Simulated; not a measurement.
{"formula": "CsCu2TaS4", "space_group": "Ama2", "property": "relaxed structure and formation energy", "method": {"name": "r²SCAN+rVV10", "program": "dft"}, "notes": ["A learned potential took the relaxation's first steps, and DFT finished it. No distortion of lower symmetry was looked for, except any that an order of spins or orbitals brings, so the crystal may be unstable against one.", "The values with spin–orbit coupling rest on a further run, with no atom moved. All the others leave it out.", "The hull is built from a list of measured and predicted phases of these elements, in the same method. Most of those were relaxed by a learned potential and then loosely by DFT, which in a few left the potential's cell as it was.", "In our tests the cohesive energies of 22 transition metals missed by 0.4 eV per atom on average, and a compound carries its elements' errors in proportion.", "A label such as Cu1 counts that element's sites, in the structure's order.", "The formation energy is relative to bcc Cs, fcc Cu, bcc Ta and orthorhombic S₈.", "Our list of phases has no other structure of this formula, so none was compared.", "r²SCAN+rVV10 puts Cu's and Ag's filled d levels too high, so such a compound's gap is typically 0.6 to 1.1 eV too narrow, and can close."], "values": {"formation_energy_eV_per_atom": -1.037, "energy_above_hull_meV_per_atom": 0, "cohesive_energy_eV_per_atom": 4.75, "band_gap_eV": 2.31, "gap_is_direct": false, "least_direct_gap_eV": 2.39, "density_g_per_cm3": 4.79, "volume_Å3_per_atom": 24.68, "magnetic_order": "none", "formation_energy_with_spin_orbit_eV_per_atom": -1.035, "band_gap_with_spin_orbit_eV": 2.27, "least_direct_gap_with_spin_orbit_eV": 2.35, "dimensions_of_bonding": 3, "is_polar": true, "nearest_neighbours_Å": {"Ta–S": 2.28, "Cu–S": 2.31, "Cs–S": 3.56}, "neighbours": {"Cs": "9 S at 3.56 to 3.77 Å [2 more S at 4.52 Å]", "Cu1 and Cu2": "4 S at 2.31 to 2.34 Å and 2 Ta at 2.76 to 2.77 Å [CuS₄ tetrahedron, angles 105 to 114°]", "Ta": "4 S (1 at 2.28, 2 at 2.30 and 1 at 2.32 Å) and 4 Cu (2 at 2.76 and 2 at 2.77 Å) [TaS₄ tetrahedron, angles 107 to 113°]", "S1": "1 Ta at 2.28 Å, 1 Cu at 2.33 Å (Ta–S–Cu 74°) and 4 Cs (2 at 3.56 and 2 at 3.77 Å)", "S2": "1 Ta at 2.32 Å, 3 Cu (1 at 2.33 and 2 at 2.34 Å) and 1 Cs at 3.56 Å", "S3": "1 Ta at 2.30 Å, 2 Cu at 2.31 and 2.33 Å and 2 Cs at 3.68 and 3.69 Å"}, "shortest_distances_of_other_pairs_Å": {"Cu–Cu": 3.75}, "lowest_mixture_of_other_formulas": [{"formula": "Cs3Cu3Ta2S8", "space_group": "C2", "share_of_atoms": 0.667, "formation_energy_eV_per_atom": -1.169, "structure_is_from": "OQMD"}, {"formula": "Cu3TaS4", "space_group": "P-43m", "share_of_atoms": 0.333, "formation_energy_eV_per_atom": -0.695, "structure_is_from": "the Materials Project"}], "energy_above_that_mixture_meV_per_atom": -25}, "structure": {"cell": {"a": 7.508, "b": 19.026, "c": 5.529}, "sites": [["Cs", "4b", 0.25, 0.1816, 0], ["Cu", "4a", 0, 0, 0.2734], ["Cu", "4b", 0.25, 0.3994, 0.2569], ["Ta", "4b", 0.25, 0.3934, 0.7569], ["S", "4b", 0.25, 0.2997, 0.5006], ["S", "4b", 0.25, 0.4944, 0.5219], ["S", "8c", 0.0034, 0.3982, 0.0019]], "relaxed_in": "r²SCAN+rVV10", "before_relaxation": {"source": "a guess, made by putting other elements into another crystal's structure, and relaxing or resizing it with learned potentials", "space_group": "Ama2", "cell": {"a": 7.615, "b": 19.35, "c": 5.555}, "sites": [["Cs", "4b", 0.25, 0.1813, 0], ["Cu", "4a", 0, 0, 0.2825], ["Cu", "4b", 0.25, 0.4009, 0.2623], ["Ta", "4b", 0.25, 0.3944, 0.7626], ["S", "4b", 0.25, 0.3025, 0.505], ["S", "4b", 0.25, 0.4938, 0.5311], ["S", "8c", 0.0069, 0.3991, 0.0067]]}}, "notes_on_the_results": {"notes": ["Through its 4 S, Cu1 shares edges with 2 Ta, and corners with 6 Cu (Cu–S–Cu 107 to 114°). Through its 4 S, Cu2 shares edges with 2 Ta, and corners with 4 Cu (Cu–S–Cu 109 to 114°). Through its 4 S, Ta shares edges with 4 Cu. That count leaves out Cs.", "The relaxed crystal is itself among the listed phases, one built by analogy with a form of CsCu₂TaSe₄.", "No moments survive from a start with parallel spins.", "The band gap is indirect, from the zone-boundary point k = (0, 1, 0) to the zone-boundary point k = (0.5, 0, 0). The least direct gap lies at the zone-boundary point k = (0, 0.5, 0.5). Here k is in the reciprocal axes of the conventional cell."], "on_the_method": {"known_error": "On compounds with a large volume per atom in our tests, it missed measured formation enthalpies by 0.06 eV per atom and volumes by 1.7% on average. Its competing phases and elements may have used any of our builds. Put on one zero, their energies agreed within 0.13 meV per atom in nine of ten, but about one magnetic run in fifty ended in another state."}}, "run_times": {"relaxation_and_ground_state": ["The learned potential PET-MAD, first guess at the structure, which DFT may not use (16 atoms): 14 s on 4 vCPUs (Intel Xeon).", "r²SCAN+rVV10 single point, 2 runs (16 atoms): 17 s (20 k-points) and 33 s (24 k-points, spin-polarised) on 4 vCPUs (Intel Xeon).", "r²SCAN+rVV10 single point (16 atoms, 135 k-points): 11 s on 16 vCPUs (Intel Xeon).", "r²SCAN+rVV10 relaxation (16 atoms, 24 k-points, 5 steps): 10 s on 16 vCPUs (Intel Xeon).", "r²SCAN+rVV10 single point with band energies, 2 runs (16 atoms, 24 k-points): 9 s (bands at 27 k-points) and 15 s (bands at 51 k-points) on 16 vCPUs (Intel Xeon).", "r²SCAN+rVV10 single point with band energies (16 atoms, 24 k-points, bands at 13 k-points): 25 s on 4 vCPUs (Intel Xeon).", "r²SCAN+rVV10+SOC single point with band energies (16 atoms, 20 k-points, bands at 9 k-points): 28 s on 16 vCPUs (Intel Xeon).", "Together these used 25 vCPU-minutes."]}}